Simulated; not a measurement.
{"formula": "Tb3Si2O6Cl5", "space_group": "C2/m", "property": "refractive index and optical absorption", "method": {"name": "r²SCAN by independent particles, moved to HSE06's gap, without excitons, local fields, phonons or spin–orbit coupling", "program": "our DFT code"}, "notes": ["The 4f electrons of Tb are held in the core, so every transition from or to them is missing, and the real crystal can absorb light below these onsets.", "The onsets share the error of HSE06's gap. In our tests on 19 crystals other than halides to which it gave over 6 eV, HSE06 missed the measured gap, mostly an edge of absorption, by 0.65 eV on average, and was usually too narrow.", "Coordinates of k are in the reciprocal axes of the conventional cell.", "The remaining notes are on the crystal's structure and ground state.", "Tb is calculated as trivalent, with its 4f electrons held in the core, so their moment and levels are left out. Its PAW file is pslibrary's, regenerated with an added f projector that was set by agreement with VASP.", "Tb's filled 4f level can really lie above the anions' bands, and narrow the gap greatly.", "The gap in r²SCAN is usually too narrow, unless a real 4f level lies inside it."], "values": {"refractive_index_at_long_wavelengths": 1.73, "electronic_permittivity": 3.0, "refractive_index_at_589_nm": 1.75, "refractive_index_at_589_nm_by_polarisation": {"at 7° from a": 1.73, "nearly perpendicular to the ab plane": 1.74, "along b": 1.79}, "birefringence_at_long_wavelengths": 0.047, "birefringence_at_589_nm": 0.053, "abbe_number": 47, "onset_of_direct_absorption_at_1_per_μm_eV": 6.42, "onset_above_band_gap_eV": 0.24, "onset_of_direct_absorption_at_10_per_μm_eV": 6.76, "direct_absorption_at_589_nm_per_μm": 0, "efficiency_of_an_ideal_solar_cell_0.5_μm_thick_by_direct_absorption_percent": 0.0}, "structure": {"cell": {"a": 10.576, "b": 10.418, "c": 11.677, "beta": 103.21}, "sites": [["Tb", "4e", 0.25, 0.25, 0], ["Tb", "8j", 0.1669, 0.2486, 0.6694], ["Si", "8j", 0.0363, 0.1453, 0.144], ["O", "4g", 0, 0.142, 0], ["O", "4i", 0.0479, 0, 0.1935], ["O", "8j", 0.0872, 0.2187, 0.8281], ["O", "8j", 0.1744, 0.2177, 0.1718], ["Cl", "4i", 0.2233, 0, 0.6658], ["Cl", "4i", 0.3133, 0, 0.0029], ["Cl", "4i", 0.3779, 0, 0.3581], ["Cl", "8j", 0.1055, 0.2189, 0.4201]], "relaxed_in": "r²SCAN", "starting_structure": "a calculated one from the Materials Project"}, "ground_state": {"method": "r²SCAN", "program": "our DFT code", "energy_above_hull_meV_per_atom": 0, "magnetic_order_without_4f_moments": "none"}, "notes_on_the_results": {"notes": ["Every transition is moved up by 0.94 eV, which makes the least direct gap 6.24 eV, as in HSE06. The band gap in HSE06 is 6.18 eV, and without phonons nothing is absorbed between the two.", "The transition across r²SCAN's least direct gap, at a point near k = (0.75, 0, −0.11), is forbidden or nearly so: its Kane energy 2|p|²/m is under 0.01 eV. The first transition at that point whose mean Kane energy is 1 eV or more lies 0.70 eV higher.", "Some polarisation reaches 1 per μm at 6.30 eV, and at 6.70 eV all of them do, a spread of 0.40 eV. The first polarisation lies along b and the last perpendicular to the ab plane, 90° apart.", "Up to 13 eV, the mean ε₂, smoothed, has peaks of 3.5 at 8.0 eV and 4.0 at 9.2 eV."], "on_the_method": {"known_error": "We have no test with 4f electrons held in the core, and in our tests on 54 other crystals with direct gaps over 1.2 eV, it missed the refractive index measured below the gap by 3% on average."}}, "run_times": {"this_property": ["Our DFT code, HSE06 single point with band energies (32 atoms, 12 k-points, bands at 4 k-points): 7.3 min on 16 vCPUs (AMD EPYC).", "Our DFT code, r²SCAN single point with independent-particle optics, 2 runs (32 atoms, 30 k-points): 21 s (1 k-point for the optics, 101 empty bands) and 9.2 min (151 empty bands) on 16 vCPUs (AMD EPYC).", "Together these used 4.5 vCPU-hours."]}}